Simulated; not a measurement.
{"formula": "Cs2TlAlF6", "space_group": "Fm-3m", "property": "refractive index and optical absorption", "method": {"name": "r²SCAN with spin–orbit coupling, by independent particles, with the shift that would give HSE06's gap without the coupling, and without excitons, local fields or phonons", "program": "dft", "known_error": "In our tests it missed 15 measured gaps of compounds of Tl, Pb or Bi by 0.4 eV on average, mostly too low, and eight refractive indices were 4% too high."}, "notes": ["Each transition is smeared by 0.1 eV, which limits how well an onset is placed.", "In our tests on five halides of Tl or Pb, HSE06's gap with the coupling was 0.4 to 1.0 eV narrower than the measured one.", "The remaining notes are on the crystal's structure and ground state.", "Without spin–orbit coupling, the gap in r²SCAN of a halide of Tl or Pb is typically about 10% too narrow.", "With spin–orbit coupling a gap in r²SCAN is usually too narrow, so it needn't be nearer the real one than the gap without."], "structure": {"cell": {"a": 9.043}, "sites": [["Cs", "8c", 0.25, 0.25, 0.25], ["Tl", "4a", 0, 0, 0], ["Al", "4b", 0.5, 0.5, 0.5], ["F", "24e", 0.2985, 0, 0]], "relaxed_in": "r²SCAN", "starting_structure": "a calculated one from the Materials Project"}, "values": {"refractive_index_at_long_wavelengths": 1.61, "electronic_permittivity": 2.59, "refractive_index_at_589_nm": 1.63, "abbe_number": 48, "onset_of_direct_absorption_at_1_per_μm_eV": 6.47, "onset_above_band_gap_eV": 0.41, "onset_of_direct_absorption_at_10_per_μm_eV": 6.47, "direct_absorption_at_589_nm_per_μm": 0, "efficiency_of_an_ideal_solar_cell_0.5_μm_thick_by_direct_absorption_percent": 0.0}, "ground_state": {"method": "r²SCAN", "program": "dft", "energy_above_hull_meV_per_atom": 0, "magnetic_order": "none"}, "notes_on_the_results": {"notes": ["Every transition is moved up by 0.70 eV, which without the coupling would make the least direct gap 7.02 eV, as in HSE06. The coupling narrows r²SCAN's least direct gap by 0.55 eV, to 5.77 eV, which the shift makes 6.47 eV. It narrows r²SCAN's band gap by 0.73 eV, and the same change turns the 6.78 eV in HSE06 into 6.06 eV.", "Up to 13 eV, the mean ε₂, smoothed by 0.1 eV, has peaks of 4.2 at 7.6 eV, 1.3 at 8.9 eV, 2.5 at 11.7 eV and 2.4 at 12.8 eV.", "Without the coupling, by the same functional and shift, absorption would reach 1 per μm at 7.02 eV, which is 0.24 eV above its band gap of 6.78 eV; the index at 589 nm would be 1.62; the Abbe number would be 51.2; a film's efficiency would be 0.0%."]}, "run_times": {"this_property": ["r²SCAN single point (10 atoms, 4×4×4 k-mesh): 3 s on 4 vCPUs (AMD EPYC).", "HSE06 single point with band energies, 2 runs (10 atoms, 3×3×3 k-mesh): 7 s (bands at 6 k-points) and 10 s (bands at 1 k-point) on 16 vCPUs (AMD EPYC).", "r²SCAN+SOC single point with band energies (10 atoms, 4×4×4 k-mesh, with a search for the band edges over many further k-points): 5 s on 16 vCPUs (AMD EPYC).", "r²SCAN+SOC single point with independent-particle optics (10 atoms, 5×5×5 k-mesh, 30×30×30 k-mesh for the optics, 156 bands): 5.2 min on 16 vCPUs (AMD EPYC).", "r²SCAN single point with independent-particle optics (10 atoms, 5×5×5 k-mesh, 30×30×30 k-mesh for the optics, 78 bands): 40 s on 16 vCPUs (AMD EPYC).", "r²SCAN single point with independent-particle optics (10 atoms, 5×5×5 k-mesh, 78 bands, k·p interpolation between the k-points): 12 s on 4 vCPUs (AMD EPYC).", "Together these used 1.7 vCPU-hours."]}}